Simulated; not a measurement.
{"formula": "LaMgCuSn2", "space_group": "I-4m2", "property": "relaxed structure and formation energy", "method": {"name": "r²SCAN", "program": "dft", "known_error": "On alloys and other crystals with few anions or none in our tests, it missed measured formation enthalpies by 0.05 eV per atom and volumes by 1.5% on average. Its competing phases and elements may have used any of our builds. Put on one zero, their energies agreed within 0.13 meV per atom in nine of ten, but about one magnetic run in fifty ended in another state."}, "notes": ["A learned potential took the relaxation's first steps, and DFT finished it. No distortion of lower symmetry was looked for, except any that an order of spins or orbitals brings, so the crystal may be unstable against one.", "The values with spin–orbit coupling rest on a further run, with no atom moved. All the others leave it out.", "The hull is built from a list of measured and predicted phases of these elements, in the same method. Most of those were relaxed by a learned potential and then loosely by DFT, which in a few left the potential's cell as it was.", "In our tests the cohesive energies of 22 transition metals missed by 0.4 eV per atom on average, and a compound carries its elements' errors in proportion.", "The states at the Fermi level are averaged over about 0.1 eV.", "The formation energy is relative to double hcp La, hcp Mg, fcc Cu and grey Sn.", "Our list of phases has no other structure of this formula, so none was compared.", "r²SCAN puts grey tin, the reference for Sn, about 0.1 eV per atom too far below white tin, the metal (against the real difference in Mehl et al., arXiv:2010.07168). So a metal's formation energy can be about 0.1 eV too high for each Sn atom, as our fit to measured intermetallics also finds, with a wide scatter. That changes its energy above the hull only where elemental Sn is a competing phase."], "structure": {"cell": {"a": 4.497, "c": 11.906}, "sites": [["La", "2a", 0, 0, 0], ["Mg", "2c", 0, 0.5, 0.25], ["Cu", "2d", 0, 0.5, 0.75], ["Sn", "4e", 0, 0, 0.3813]], "relaxed_in": "r²SCAN", "before_relaxation": {"source": "a calculated one from the Alexandria database", "space_group": "I-4m2", "cell": {"a": 4.486, "c": 12.162}, "sites": [["La", "2a", 0, 0, 0], ["Mg", "2c", 0, 0.5, 0.25], ["Cu", "2d", 0, 0.5, 0.75], ["Sn", "4e", 0, 0, 0.3826]]}}, "values": {"formation_energy_eV_per_atom": -0.457, "energy_above_hull_meV_per_atom": 83, "cohesive_energy_eV_per_atom": 3.67, "band_gap_eV": 0.0, "states_at_fermi_level_per_eV_per_atom": 0.55, "unenhanced_sommerfeld_coefficient_mJ_per_K2_per_mol_of_atoms": 1.3, "density_g_per_cm3": 6.4, "volume_Å3_per_atom": 24.08, "magnetic_order": "none", "formation_energy_with_spin_orbit_eV_per_atom": -0.46, "band_gap_with_spin_orbit_eV": 0.0, "states_at_fermi_level_with_spin_orbit_per_eV_per_atom": 0.51, "dimensions_of_bonding": 3, "is_polar": false, "nearest_neighbours_Å": {"Cu–Sn": 2.74, "Mg–Sn": 2.74, "La–Sn": 3.48}, "neighbours": {"La": "8 Sn at 3.48 Å, 4 Mg at 3.73 Å and 4 Cu at 3.73 Å", "Mg": "4 Sn at 2.74 Å, 4 Cu at 3.18 Å and 4 La at 3.73 Å", "Cu": "4 Sn at 2.74 Å, 4 Mg at 3.18 Å and 4 La at 3.73 Å", "Sn": "2 Mg at 2.74 Å, 2 Cu at 2.74 Å, 1 Sn at 2.83 Å and 4 La at 3.48 Å"}, "lowest_mixture_of_other_formulas": [{"formula": "LaCu2Sn2", "space_group": "P4/nmm", "share_of_atoms": 0.444, "formation_energy_eV_per_atom": -0.501, "structure_is_from": "the Materials Project"}, {"formula": "La4Mg5Sn6", "space_group": "Cmc2_1", "share_of_atoms": 0.333, "formation_energy_eV_per_atom": -0.69, "structure_is_from": "Alexandria"}, {"formula": "Mg2Sn", "space_group": "Fm-3m", "share_of_atoms": 0.133, "formation_energy_eV_per_atom": -0.26, "structure_is_from": "the Materials Project"}, {"formula": "LaCuSn2", "space_group": "Cmcm", "share_of_atoms": 0.089, "formation_energy_eV_per_atom": -0.598, "structure_is_by_analogy": true}], "energy_above_that_mixture_meV_per_atom": 83}, "notes_on_the_results": {"notes": ["No lower state came from starting with parallel or opposed spins."]}, "run_times": {"relaxation_and_ground_state": ["The learned potential PET-MAD, first guess at the structure, which DFT may not use (5 atoms): 9 s on 4 vCPUs (Intel Xeon).", "r²SCAN single point, 9 runs: from 5 s (5 atoms, 256 k-points, light settings) to 65 s (10 atoms, 128 k-points, spin-polarised, light settings) on 4 vCPUs, summing to 2.9 min.", "r²SCAN single point (10 atoms, 144 k-points, spin-polarised, light settings): 12 s on 16 vCPUs (Intel Xeon).", "r²SCAN relaxation (5 atoms, 400 k-points, 4 steps): 20 s on 4 vCPUs (Intel Xeon).", "r²SCAN single point with band energies (5 atoms, 400 k-points, bands at 172 k-points): 21 s on 4 vCPUs (Intel Xeon).", "r²SCAN single point with density of states (5 atoms, 147 k-points, 1,176-point k-mesh for the density of states): 21 s on 4 vCPUs (Intel Xeon).", "r²SCAN+SOC single point with density of states (5 atoms, 147 k-points, 1,176-point k-mesh for the density of states): 9 s on 16 vCPUs (AMD EPYC).", "Together these used 22 vCPU-minutes."]}}